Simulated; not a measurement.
{"formula": "MgHgSe2", "space_group": "Pmn2_1", "property": "Seebeck coefficient against doping and temperature", "of": {"carriers": "holes"}, "method": {"name": "Boltzmann equation at a constant relaxation time, on r²SCAN's bands with spin–orbit coupling and without rVV10", "program": "The DFT code and BoltzTraP2 26.3.1", "known_error": "In our tests on 18 doped crystals with gaps under 1 eV in r²SCAN, it missed 76 measured coefficients by 24 μV/K in the median, and nine in ten by under 100. Our checks add no k-points between the lines that a note describes, so a value can occasionally be off by several times what they show, above all where many bands cross near an edge, as in a supercell."}, "notes": ["Each mass is that of one parabolic band with as many holes and the same conductivity or Seebeck coefficient. Those are of the holes alone, and count the undoped crystal's own among them.", "While one sign of carrier conducts, the coefficient depends on how the relaxation time changes with energy, and not on its length. The second set of values has scattering in proportion to the density of states, which in doped crystals missed measurements by more, nearly always falling short, and sometimes had the wrong sign.", "The highest power factor is sought among the dopings of 10¹⁷ to 10²¹ per cm³ that give the coefficient the carriers' own sign, and leave the Fermi level within 0.5 eV of the gap.", "Doping only moves the Fermi level in the static crystal's bands, which is crude at 10²¹ per cm³. Phonon drag and polarons are left out, and whether the crystal can be so doped or so heated isn't calculated.", "The remaining notes are on the crystal's structure and ground state.", "Without spin–orbit coupling, a narrow gap in r²SCAN+rVV10 of a compound of Sb, Te, Hg or Tl can be too wide as well as too narrow."], "caution": "Some of these results are doubtful; see the notes after them.", "values": {"net_doping_per_cm3": [1e+18, 1e+19, 1e+20, 1e+21], "seebeck_coefficient_microvolt_per_K": {"300 K": [522, 324, 130, 29], "600 K": [588, 390, 196, 64], "900 K": [529, 440, 247, 100]}, "seebeck_coefficient_with_scattering_by_density_of_states_microvolt_per_K": {"300 K": [508, 310, 114, -7], "600 K": [557, 363, 164, 3], "900 K": [-254, 371, 199, 27]}, "seebeck_coefficient_by_axis_microvolt_per_K": {"a": {"300 K": [520, 322, 127, 15], "600 K": [581, 382, 186, 41], "900 K": [566, 425, 230, 74]}, "b": {"300 K": [null, null, null, 82], "600 K": [809, 615, 414, 148], "900 K": [122, 620, 428, 192]}, "c": {"300 K": [533, 335, 143, 44], "600 K": [611, 413, 220, 90], "900 K": [507, 470, 278, 124]}}, "conductivity_over_relaxation_time_1e18_per_ohm_m_s": {"300 K": [0.05, 0.5, 4.6, 25], "600 K": [0.042, 0.42, 3.9, 24], "900 K": [0.039, 0.35, 3.3, 23]}, "conductivity_over_relaxation_time_by_axis_1e18_per_ohm_m_s": {"a": {"300 K": [0.13, 1.3, 12, 49], "600 K": [0.1, 1.0, 9.5, 47], "900 K": [0.087, 0.81, 7.6, 44]}, "b": {"300 K": [null, null, null, 7.0], "600 K": [0.0015, 0.016, 0.19, 7.2], "900 K": [0.0065, 0.035, 0.39, 7.6]}, "c": {"300 K": [0.022, 0.22, 2.2, 18], "600 K": [0.021, 0.21, 2.1, 19], "900 K": [0.023, 0.2, 2.0, 18]}}, "undoped_seebeck_coefficient_microvolt_per_K": {"600 K": -448, "900 K": -313}, "undoped_seebeck_coefficient_with_scattering_by_density_of_states_microvolt_per_K": {"600 K": -720, "900 K": -477}, "undoped_seebeck_coefficient_by_axis_microvolt_per_K": {"a": {"600 K": -194, "900 K": -151}, "b": {"600 K": -777, "900 K": -521}, "c": {"600 K": -574, "900 K": -381}}, "undoped_conductivity_over_relaxation_time_1e18_per_ohm_m_s": {"600 K": 0.00096, "900 K": 0.027}, "undoped_conductivity_over_relaxation_time_by_axis_1e18_per_ohm_m_s": {"a": {"600 K": 0.0014, "900 K": 0.038}, "b": {"600 K": 0.00074, "900 K": 0.022}, "c": {"600 K": 0.00077, "900 K": 0.023}}, "undoped_carriers_of_each_sign_per_cm3": {"600 K": 4300000000000000.0, "900 K": 1.4e+17}, "fermi_level_below_the_valence_band_top_eV": {"300 K": [-0.1, -0.04, 0.04, 0.26], "600 K": [-0.25, -0.13, 0.0, 0.25], "900 K": [-0.42, -0.24, -0.05, 0.22]}, "conductivity_mass_in_electron_masses": {"300 K": [0.56, 0.57, 0.61, 1.1], "600 K": [0.67, 0.68, 0.72, 1.2], "900 K": [0.8, 0.81, 0.85, 1.2]}, "seebeck_mass_in_electron_masses": {"300 K": [1.3, 1.2, 1.1, 0.95], "600 K": [1.0, 1.0, 1.0, 1.1], "900 K": [1.0, 1.0, 1.0, 1.2]}, "highest_power_factor_over_relaxation_time_1e10_W_per_m_K2_s": {"300 K": 8.5, "600 K": 15, "900 K": 24}, "doping_at_that_power_factor_per_cm3": {"300 K": 6e+19, "600 K": 1e+20, "900 K": 3e+20}, "seebeck_coefficient_at_that_power_factor_microvolt_per_K": {"300 K": 174, "600 K": 174, "900 K": 160}, "gap_of_these_bands_eV": 0.88}, "structure": {"cell": {"a": 4.28, "b": 8.49, "c": 6.04}, "sites": [["Mg", "2a", 0, 0.1226, 0], ["Hg", "2a", 0, 0.6329, 0.0058], ["Se", "2a", 0, 0.3696, 0.2439], ["Se", "2a", 0, 0.8865, 0.266]], "relaxed_in": "r²SCAN+rVV10", "starting_structure": "a calculated one from the Alexandria database"}, "ground_state": {"method": "r²SCAN+rVV10", "program": "dft", "energy_above_hull_meV_per_atom": 35, "magnetic_order": "none"}, "notes_on_the_results": {"notes": ["The undoped crystal's own electrons and holes change the coefficient by 10 μV/K or more up to 10¹⁸ per cm³ at 900 K, and the second set's often at heavier doping and lower temperature too. Those values hang on the gap, and on giving electrons and holes the same relaxation time. r²SCAN usually makes a gap too narrow. HSE06 gives these bands a gap of 1.31 eV.", "The bands have a gap of 0.88 eV, against a gap of 0.90 eV without spin–orbit coupling.", "Within 0.3 eV of their top, the valence bands have maxima at Γ (one valley) and at Γ (one valley, 0.15 eV lower).", "The sums count the calculated bands' states within 1.2 eV of the band edges, with BoltzTraP2's limit on the Fermi function's argument (fd._FD_XMAX) set to 60. For the second set, our script finds the mean squared velocity at each energy in bins of 0.005 meV, on up to eight randomly shifted k-meshes.", "BoltzTraP2 interpolated the bands from 514 k-points that symmetry leaves distinct, and misses further points near the edges by about 1 meV. The crystal's lattice planes lie up to 8.5 Å apart, so each k-point near a band edge was put on a line of 12 across the zone, at right angles to those planes. As a check, the sums were repeated with lines of half as many, and with a Fourier series that is smoother from one line to the next, each time with other random shifts. That changes the given tables of Seebeck coefficients and conductivities by 4% or less, with a coefficient's size taken as at least 86 μV/K and at most 500. Any that it changes by over 5%, or doesn't give, is null, as is an axis's coefficient wherever its conductivity is. So is any mass or power factor that rests on one, or itself changes by over 10%, or whose best doping isn't settled.", "The undoped values hang on the gap, and the coefficient above all on the assumption that electrons and holes have the same relaxation time. At 600 K they hold only for a perfect crystal, since a real one's defects can outnumber so few carriers. At 300 K so few carriers cross the gap that they aren't given.", "The values without an axis are for grains of all orientations side by side. It can conduct under 5% as well along b as it does at best, so the coefficient there is of little use, and a few carriers of the other sign can set it."]}, "run_times": {"this_property": ["r²SCAN single point, 2 runs (8 atoms): 9 s (54 k-points) and 10 s (180 k-points) on 4 vCPUs.", "r²SCAN single point with band energies, 2 runs (8 atoms, 108 k-points): 26 s (bands at 130 k-points) and 27 s (bands at 15 k-points) on 4 vCPUs (Intel Xeon).", "r²SCAN+SOC single point with band energies, 3 runs (8 atoms, 90 k-points): from 78 s (bands at 98 k-points) to 86 s (bands at 42 k-points) on 4 vCPUs, summing to 4.1 min.", "r²SCAN+SOC single point with band energies (8 atoms, 90 k-points, bands at 98 k-points): 4 s on one H100 GPU.", "r²SCAN+SOC single point with band energies (8 atoms, 90 k-points, bands at 236 k-points): 65 s on 16 vCPUs (Intel Xeon).", "BoltzTraP2, band interpolation and Boltzmann transport, 3 runs (8 atoms, 10 bands): from 11 s to 25 s (both of those: 514 irreducible k-points) on 4 vCPUs (AMD EPYC), summing to 58 s.", "BoltzTraP2, band interpolation and search for valleys (8 atoms, 10 bands, 284 irreducible k-points): 11 s on 4 vCPUs (Intel Xeon).", "Together these used 43 vCPU-minutes and 4 s of an H100."]}}